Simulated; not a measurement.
{"material": "amorphous Ni₈₀Al₁₄P₆", "nominal_atomic_percent": {"Al": 14.0, "Ni": 80.0, "P": 6.0}, "how_its_cells_were_made": "The learned potential PET-MAD-S 1.6 cooled 6 melts of about 100 atoms (starting temperature 1700 to 1800 K) at 19 to 180 K/ps, with its pressure corrected to DFT's, to 45% of their starting temperature, and then to 300 K in a few ps. VASP, in r²SCAN at one k-point, with collinear spin from a ferromagnetic start, then relaxed each glass's atoms and volume at 0 K. So fast a quench leaves more disorder than a real glass has, and the composition may really crystallise or unmix.", "cell": "Number 4 of 6. One cell's values scatter about the glass's.", "atoms_in_the_cell": {"Al": 14, "Ni": 80, "P": 6}, "structure": {"method": "A learned potential's quench, relaxed in r²SCAN by VASP.", "cubic_cell_side_angstrom": 10.333, "positions_angstrom": {"Al": [[6.55, 2.72, 4.61], [9.98, 6.62, 5.03], [10.16, 6.04, 7.76], [5.51, 9.49, 5.93], [9.16, 9.96, 9.21], [8.39, 2.16, 2.54], [3.4, 1.11, 2.87], [2.86, 1.84, 6.96], [4.11, 5.31, 5.25], [6.13, 6.97, 8.77], [2.76, 8.54, 9.14], [5.24, 0.49, 10.18], [3.96, 7.77, 2.49], [4.54, 3.74, 1.15]], "Ni": [[4.59, 1.19, 4.97], [6.72, 2.35, 0.55], [7.34, 9.13, 7.51], [9.75, 8.37, 6.86], [7.05, 0.94, 6.25], [3.29, 1.85, 0.6], [7.98, 6.79, 6.59], [3.23, 9.72, 6.64], [0.95, 10.24, 10.25], [9.12, 2.58, 7.61], [1.7, 7.63, 7.14], [9.94, 0.16, 4.53], [6.64, 7.96, 1.73], [8.98, 8.39, 0.82], [5.07, 1.0, 7.5], [1.25, 8.93, 5.27], [9.7, 0.0, 2.05], [10.15, 3.95, 9.43], [3.33, 5.45, 2.67], [3.4, 7.54, 5.38], [5.28, 6.05, 1.11], [6.88, 3.13, 7.26], [5.75, 7.11, 6.02], [8.38, 4.23, 0.96], [1.55, 9.63, 2.98], [3.28, 4.52, 7.31], [5.61, 1.77, 2.49], [1.0, 8.13, 1.29], [0.37, 2.3, 3.71], [6.67, 4.94, 5.31], [1.07, 9.9, 7.63], [1.05, 4.89, 3.69], [6.3, 4.53, 9.89], [4.78, 8.29, 0.18], [3.09, 0.55, 8.94], [4.9, 2.81, 8.98], [4.98, 9.11, 8.28], [3.64, 9.43, 4.15], [7.26, 1.07, 8.76], [8.73, 4.33, 3.76], [6.51, 3.97, 2.51], [9.3, 1.76, 0.24], [5.16, 9.85, 2.18], [5.62, 5.08, 7.48], [8.75, 2.22, 5.15], [3.02, 9.69, 1.05], [0.56, 1.74, 6.17], [0.96, 3.88, 7.29], [2.57, 3.16, 8.99], [8.84, 4.59, 6.23], [8.06, 9.02, 5.25], [2.2, 4.47, 0.53], [0.17, 3.7, 1.71], [7.68, 6.42, 0.23], [3.91, 6.86, 7.65], [5.89, 8.45, 3.96], [2.93, 6.79, 0.49], [1.73, 7.22, 3.6], [6.97, 0.44, 3.9], [2.09, 0.77, 4.81], [7.39, 0.17, 1.32], [0.48, 8.06, 9.21], [0.71, 1.64, 8.55], [9.17, 0.32, 6.87], [8.04, 5.14, 8.42], [1.74, 5.69, 5.87], [9.57, 6.19, 2.43], [1.89, 5.82, 8.79], [6.94, 9.02, 9.84], [10.16, 6.12, 0.05], [2.44, 3.32, 5.11], [7.79, 6.91, 4.09], [2.44, 3.23, 2.58], [4.47, 3.52, 3.75], [4.81, 3.15, 6.24], [5.51, 6.14, 3.54], [1.25, 1.29, 1.82], [9.9, 8.36, 3.43], [4.11, 5.19, 9.44], [8.57, 7.54, 8.8]], "P": [[7.38, 5.85, 2.27], [7.97, 3.14, 9.33], [1.3, 5.98, 1.76], [1.13, 2.51, 0.13], [0.17, 3.74, 5.27], [7.96, 9.1, 2.98]]}}, "density": {"method": "The volume that VASP's r²SCAN gave after the learned potential's quench.", "known_error": "Against 31 measured amorphous metals it was 3% high on average, and its root-mean-square error in a change was 9%.", "g_per_cm3": 7.92}}